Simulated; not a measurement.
{"formula": "Ag2HgSnTe2S2", "space_group": "C2", "property": "point defect", "of": {"defect": "Hg vacancy"}, "method": {"name": "DD-RSH-CAM supercell at one k-point, with the atoms held where r²SCAN+rVV10 left them after a search in PBEsol, and corrected for its size", "program": "VASP 6.6.1, with our DFT code for the band gap and the permittivities, our DFT code for the step to the valence-band top, and pydefect 0.10.1 for the correction", "known_error": "This sort of defect wasn't checked systematically, but donors' levels deeper than 0.1 eV were 0.4 eV from measured ones on average, and anion vacancies' 0.2 eV. Any check of this hybrid's levels against measurement, here or in the notes, used r²SCAN's step from the supercell's highest filled level to the valence-band top. None was repeated with the hybrid's own step, which is used here. That step is calculated in our DFT code, and is taken to be the same in VASP."}, "notes": ["Those differ slightly, which adds to the error of any difference between the runs, and can by itself fail a check.", "Only the nearest neighbours are listed, so longer bonds may be left out.", "The remaining notes are on the crystal's structure and ground state.", "The ground state's two gaps alone don't show whether spin–orbit coupling has inverted the bands.", "r²SCAN+rVV10 puts Cu's and Ag's filled d levels too high, so such a compound's gap is typically 0.6 to 1.1 eV too narrow, and can close."], "caution": "Some of these results are doubtful; see the notes after them.", "values": {"host_band_gap_eV": 0.78, "stable_charges": [0, -2], "further_charges_may_be_stable": true, "transition_levels": [{"charges": "0/-2", "above_valence_band_eV": null, "below_conduction_band_eV": null}]}, "structure": {"cell": {"a": 13.695, "b": 6.025, "c": 6.037, "beta": 115.1}, "sites": [["Ag", "4c", 0.247, 0, 0.3164], ["Hg", "2a", 0, 0.5451, 0], ["Sn", "2b", 0, 0.0584, 0.5], ["Te", "4c", 0.1405, 0.7852, 0.8666], ["S", "4c", 0.1143, 0.2687, 0.3588]], "relaxed_in": "r²SCAN+rVV10", "starting_structure": "a calculated one from the Open Quantum Materials Database"}, "ground_state": {"method": "r²SCAN+rVV10", "program": "our DFT code", "energy_above_hull_meV_per_atom": 59, "magnetic_order": "none"}, "notes_on_the_results": {"notes": ["Charges from +2 to −2 were calculated, in a supercell of 48 atoms whose images lie 11.4 Å apart. There, at one mean-value k-point, away from Γ, VASP relaxed 24 defect structures with PBEsol, and then, with r²SCAN+rVV10, the best at each charge that the defect held. A relaxation stops, often at its first step in the second functional, once it is predicted to gain under 4 meV more in the first or 8 meV in the second, and that gain is counted. One that runs out of steps may have up to 50 meV left. The size correction (after Kumagai and Oba) uses a static permittivity of 13.5 to 17.2 by axis, from our DFT code's perturbation theory with r²SCAN. That functional gives this crystal a direct gap of only 0.26 eV, so the permittivity is a rough one, from a coarse k-mesh that avoids the points of high symmetry.", "VASP then ran DD-RSH-CAM on three of the defect's structures and on the perfect cell, with the atoms held. Those are the states that were stable in r²SCAN or might become so, and the hybrid hasn't tested any other charge. The valence-band top is the perfect cell's highest level, moved by DD-RSH-CAM's own step from its k-point to the true top, and the gap of 0.8 eV is DD-RSH-CAM's by our DFT code. These values leave out spin–orbit coupling, which narrows the ground state's gap by 0.07 eV. The step from the perfect cell's highest filled level to the valence-band top is 0.21 eV, by two DD-RSH-CAM runs in our DFT code on r²SCAN+rVV10's structures: the perfect supercell at its one k-point, and the crystal's own cell on a k-mesh. Having only one k-point shifts that level, usually downwards through the exact exchange, and counting the step from it cancels that error. DD-RSH-CAM's share of exact exchange falls from 100% at short range to 9% at long range, which is the inverse of the crystal's electronic permittivity, and is half way between at 0.4 Å.", "A hybrid can put a charge's structures and spins in another order than r²SCAN+rVV10 does, and tends to favour bonds between anions. So any other one that r²SCAN+rVV10 had relaxed was to be repeated too, if by r²SCAN+rVV10's differences of energy it would come within 0.2 eV of being stable in DD-RSH-CAM, or within 0.8 eV where it has more such bonds than r²SCAN+rVV10's choice. None came so near.", "As the Fermi level rises through the gap, the defect's charge goes from 0 to −2. No positive state was found to be stable in the gap.", "At a charge of −2, its 2 nearest S (at first 2.65 Å away) move about 0.1 Å inwards, and its 2 nearest Te (at first 2.79 Å away) move about 0.4 Å inwards. At a charge of 0, one Te atom nearby moves 1.0 Å towards the site, and then has 1 Ag at 2.76 Å, 1 Te at 2.86 Å and 1 Sn at 2.90 Å, while one other Te atom moves 1.0 Å towards the site.", "At a charge of 0 or above, the vacancy's holes can bond the anions around it in many ways. So further starting structures brought those anions together, or moved one towards the empty site. The most promising new structures, if any, were also relaxed in r²SCAN+rVV10, and count where it finds them clearly lower. A still lower one isn't ruled out. That near the conduction-band bottom, and at so high a charge, (0/−2) may not lie in the gap at all, given the error of the correction for the cell's size.", "Separate calculations, on this crystal or similar ones, suggest that, at a charge of −2, the vacancy may have a lower structure than this search found, in which an atom of another element has left its own site for the empty one. So the values that this is estimated to change most aren't given, and others may be off by some tenths of an eV. The other values and notes are for the structures that were found, which may persist behind a barrier that wasn't calculated."]}, "run_times": {"this_property": ["Our DFT code, r²SCAN DFPT permittivity and Born charges with their ground state (8 atoms, 200 k-points, 600-point k-mesh for the density and further k-points of its own for the field's response): 2.8 min on 16 vCPUs (AMD EPYC).", "Our DFT code, RPA@r²SCAN dielectric matrix at one q-point with its ground state (8 atoms, 4 k-points, 941 empty bands, 150 eV screening cutoff): 23 s on 16 vCPUs (AMD EPYC).", "Our DFT code, DD-RSH-CAM single point, 2 runs (8 atoms, 75 k-points): 97 s to 3.0 min each on 16 vCPUs.", "Our DFT code, DD-RSH-CAM's screened stand-in single point with band energies, 2 runs (8 atoms, 75 k-points): 3.3 min (bands at 2 k-points) and 3.5 min (bands at 5 k-points) on 16 vCPUs (Intel Xeon).", "Our DFT code, r²SCAN single point, 2 runs (8 atoms): 6 s (48 k-points) and 18 s (200 k-points) on 4 vCPUs (AMD EPYC).", "Our DFT code, r²SCAN single point with band energies (8 atoms, 96 k-points, bands at 194 k-points): 19 s on 16 vCPUs (AMD EPYC).", "Our DFT code, r²SCAN single point with band energies, 3 runs (8 atoms, 96 k-points): from 13 s (bands at 6 k-points) to 19 s (bands at 16 k-points) on 4 vCPUs (AMD EPYC), summing to 48 s.", "Our DFT code, HSE06 single point with band energies, 2 runs (8 atoms, 75 k-points): 2.7 min (bands at 5 k-points) and 2.9 min (bands at 2 k-points) on 16 vCPUs.", "Our DFT code, HSE06 single point (8 atoms, 75 k-points): 60 s on 16 vCPUs (AMD EPYC).", "Our DFT code, r²SCAN single point with band energies (8 atoms, 75 k-points, bands at 4 k-points): 10 s on 4 vCPUs (AMD EPYC 9R45).", "Our DFT code, r²SCAN DFPT permittivity and Born charges with their ground state (8 atoms, 48 k-points): 8.1 min on 4 vCPUs (Intel Xeon 6975P-C).", "Our DFT code, r²SCAN DFPT Γ-point phonons with their ground state (8 atoms, 48 k-points): 46 min on 4 vCPUs (AMD EPYC).", "pydefect, finite-size charge corrections, 19 runs: 2 to 3 s each on 4 vCPUs, summing to 45 s.", "Our DFT code, DD-RSH-CAM single point of the perfect supercell for the step to the valence-band top (48 atoms, 1 k-point): 15 s on 16 vCPUs (Intel Xeon).", "Our DFT code, DD-RSH-CAM single point with band edges for the step to the valence-band top (8 atoms, 100 k-points): 22 s on 16 vCPUs (Intel Xeon).", "Its runs, timed or not, include those on the perfect crystal, and the semilocal search for the defect's structures."]}}